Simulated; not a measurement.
{"formula": "Mg2Pd9Sn", "space_group": "I4mm", "property": "band gap", "method": {"name": "HSE06, without phonons or spin–orbit coupling", "program": "dft", "known_error": "In our tests HSE06 closed several narrow gaps, of up to 0.3 eV, and an optical one of 0.75 eV. A zero can also be false where the real crystal has a lower symmetry."}, "values": {"band_gap_eV": 0.0, "band_gap_with_spin_orbit_eV": null}, "structure": {"cell": {"a": 4.009, "c": 23.134}, "sites": [["Mg", "2a", 0, 0, 0], ["Mg", "2a", 0, 0, 0.1633], ["Pd", "2a", 0, 0, 0.3302], ["Pd", "2a", 0, 0, 0.4987], ["Pd", "2a", 0, 0, 0.6648], ["Pd", "4b", 0, 0.5, 0.0818], ["Pd", "4b", 0, 0.5, 0.2471], ["Pd", "4b", 0, 0.5, 0.4156], ["Sn", "2a", 0, 0, 0.8325]], "relaxed_in": "r²SCAN", "starting_structure": "a calculated one, made by putting other elements into a structure from the Materials Project or the Crystallography Open Database and relaxing it with the learned potential PET-OMat"}, "ground_state": {"method": "r²SCAN", "program": "dft", "energy_above_hull_meV_per_atom": 8, "band_gap_eV": 0.0, "band_gap_with_spin_orbit_eV": 0.0, "magnetic_order": "none"}, "notes_on_the_results": {"notes": ["HSE06 with spin–orbit coupling wasn't run, since so plain a metal would have no gap with it either."]}, "run_times": {"this_property": ["HSE06 single point with band energies (12 atoms, 147 k-points, bands at 13 k-points): 66 s on 16 vCPUs (AMD EPYC)."]}}